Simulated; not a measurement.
{"formula": "CuScSb2S5", "space_group": "Cmc2_1", "property": "point defect", "of": {"defect": "Mg on Sc's site"}, "method": {"name": "r²SCAN+rVV10 supercell at one k-point, searched from several starting structures in PBEsol, corrected for its size, and set against HSE06's band edges", "program": "VASP 6.6.1, with our DFT code for the band edges and the permittivity, and pydefect 0.10.1 for the correction", "known_error": "Twenty-four acceptors' levels were 0.26 eV from measured ones on average, and mostly too deep, and localised holes were up to 0.8 eV too deep; formation energies were 0.5 eV off for Schottky and Frenkel pairs, nearly all in halides, and a like calculation of neutral oxygen vacancies was 0.8 eV off."}, "notes": ["Charges from +3 to −1 were calculated, in a supercell of 54 atoms whose images lie 10.6 Å apart. There, at one mean-value k-point, away from Γ, VASP relaxed 15 defect structures with PBEsol, and then, with r²SCAN+rVV10, the best at each charge that the defect held. A relaxation stops, often at its first step in the second functional, once it is predicted to gain under 4 meV more in the first or 8 meV in the second, and that gain is counted. One that runs out of steps may have up to 50 meV left. The size correction (after Kumagai and Oba) uses a static permittivity of 13 to 40 by axis.", "Only the nearest neighbours are listed, so longer bonds may be left out.", "The remaining notes are on the crystal's structure and ground state.", "r²SCAN+rVV10 puts Cu's and Ag's filled d levels too high, so such a compound's gap is typically 0.6 to 1.1 eV too narrow, and can close."], "caution": "Some of these results are doubtful; see the notes after them.", "structure": {"cell": {"a": 3.777, "b": 17.925, "c": 11.718}, "sites": [["Cu", "4a", 0, 0.0737, 0], ["Sc", "4a", 0, 0.2997, 0.4495], ["Sb", "4a", 0, 0.3491, 0.7845], ["Sb", "4a", 0, 0.4123, 0.1866], ["S", "4a", 0, 0.0058, 0.163], ["S", "4a", 0, 0.1524, 0.4346], ["S", "4a", 0, 0.189, 0.0922], ["S", "4a", 0, 0.2115, 0.795], ["S", "4a", 0, 0.4412, 0.395]], "relaxed_in": "r²SCAN+rVV10", "starting_structure": "a calculated one from the Alexandria database"}, "values": {"host_band_gap_eV": 1.58, "stable_charges": [0, -1], "further_charges_may_be_stable": true, "transition_levels": [{"charges": "0/-1", "above_valence_band_eV": 0.06, "below_conduction_band_eV": 1.51}], "formation_energy_with_fermi_level_at_valence_band_top_eV": {"+1": 1.63, "0": 1.16, "-1": 1.22}, "formation_energy_with_fermi_level_in_mid_gap_eV": 0.43, "growth_for_these_energies": {"favours_the_defect": "most", "chemical_potentials_from_elements_at_0_K_eV": {"Mg": -2.9, "Sc": -4.74}, "in_equilibrium_with": ["the phases into which the crystal would decompose, in its place", "elemental Sb", "solid Sb₂S₃ from the Materials Project", "solid Sc₂S₃ from the Materials Project", "solid MgSc₂S₄ from the Materials Project"]}, "unpaired_electrons": {"0": 1, "-1": 0}}, "ground_state": {"method": "r²SCAN+rVV10", "program": "our DFT code", "energy_above_hull_meV_per_atom": 16, "magnetic_order": "none"}, "notes_on_the_results": {"notes": ["Aligned by the mean electrostatic potential, HSE06's valence-band top lies 0.50 eV below r²SCAN+rVV10's, and its conduction-band bottom 0.12 eV above r²SCAN+rVV10's, whose gap is 0.97 eV with the supercell's settings. These values leave out spin–orbit coupling, which narrows the ground state's gap by 0.02 eV. Unless it is said below, a deep level stays put while those edges move, so its depth changes by that edge's shift.", "At the level (0/−1) the hole is localised on and around one Cu (one with 4 S neighbours), though it is at the point of spreading. Its energy is taken from the orbital that it empties, in the distorted cell with that orbital filled, since r²SCAN would spread it out, and moves with the valence-band top from r²SCAN to HSE06. In our tests holes that spread this far over their neighbours came out 0.2 to 0.3 eV too deep in a cell of the usual size. So this acceptor may really be shallow. It isn't known whether the defect can turn positive, since no starting structure put a second hole into the first one's distortion.", "At a charge of −1, it has 6 S at 2.56 to 2.70 Å and 2 Cu at 3.04 Å, where Sc had 6 S at 2.53 to 2.65 Å and 2 Cu at 3.01 Å. At a charge of 0 the defect has the localised hole. 28% of its orbital is on one Cu, with 22% on another Cu and 17% in all on two S nearby. The first Cu's 4 bonds to S, of 2.26 to 2.33 Å, change by between −0.05 and +0.03 Å.", "At a charge of +1 it or the atoms near it can rearrange, but the best such structure that was found misses being stable by 0.47 eV where it comes nearest: it has 6 S at 2.40 to 2.76 Å and 1 Cu at 2.88 Å, where Sc had 6 S at 2.53 to 2.65 Å and 2 Cu at 3.01 Å (of which 1 Cu is now 3.37 Å away), and lies 0.5 Å off the site, and one S atom has moved 0.9 Å towards the defect's site, and two S have formed a bond of 2.16 Å.", "These energies put the crystal 16 meV per atom above its competing phases of other formulas, which is within the functional's error, so it is taken as level with them, which narrows the chemical potentials' range or fixes them.", "These further numbers aren't settled. The distortion that traps the hole costs 0.18 eV, so that its light would peak at 1.33 eV.", "With the Fermi level less than 0.36 eV below the conduction-band bottom its energy is below zero, so it would form until it had pushed the Fermi level back."]}, "run_times": {"this_property": ["Our DFT code, r²SCAN single point, 2 runs (18 atoms): 16 s (24 k-points) and 47 s (120 k-points) on 4 vCPUs (AMD EPYC).", "Our DFT code, r²SCAN single point with band energies, 2 runs (18 atoms, 81 k-points): 16 s (bands at 16 k-points) and 26 s (bands at 86 k-points) on 16 vCPUs (AMD EPYC).", "Our DFT code, HSE06 single point with band energies (18 atoms, 60 k-points, bands at 2 k-points): 2.4 min on 32 vCPUs (Intel Xeon).", "Our DFT code, r²SCAN single point with band energies (18 atoms, 81 k-points, bands at 4 k-points): 25 s on 4 vCPUs (Intel Xeon).", "Our DFT code, r²SCAN DFPT Γ-point phonons, permittivity and Born charges with their ground state (18 atoms, 81 k-points, further k-points of its own for the field's response): 2.3 min on 16 vCPUs (Intel Xeon).", "pydefect, finite-size charge corrections, 21 runs: 2 to 3 s each on 4 vCPUs (AMD EPYC), summing to 47 s.", "Its runs, timed or not, include those on the perfect crystal, and any on an element, but not those behind its hull of competing phases."]}}